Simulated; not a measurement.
{"property": "charge levels of a point defect", "host": "bulk hexagonal BN", "formula": "BN", "space_group": "P6_3/mmc", "defect": "Al on a site of B", "symbol": "Al_B", "method": "The defects' values and the gaps are calculated by DFT, and not measured. The main ones are the hybrid HSE06's, with PBE0's and r²SCAN's beside them where those were obtained. The program is the DFT code, a plane-wave PAW code, at 420 eV, with one mean-value k-point in each supercell. In every functional the cell is held at the measured lattice, and the host's sites and the distances between them are r²SCAN's. At each charge r²SCAN relaxed many starts in the small cell (sites, bonds made or broken, spins and random moves), and the best of those in the main cell. HSE06 then relaxed the best few at the charges that might be stable, with further starts where a carrier might settle on one atom. PBE0, whose gap is wider, relaxed HSE06's lowest states again. Charged cells have Kumagai and Oba's correction (Phys. Rev. B 89, 195205), by our own code, with the static permittivity. Band edges are the perfect crystal's in the same functional, a hybrid's from a coarse mesh plus r²SCAN's change to a fine one, and they aren't shifted to the measured gap. As a check of the size, r²SCAN's lowest structures were relaxed again in the large cell. There is no spin–orbit coupling, dispersion term or vibrational energy. Each run's spin is collinear and fixed. Open shells with no net spin were tried only on dangling bonds in a covalent crystal, or where some moments had turned over by themselves. Holes on separate anions were mostly tried only with parallel spins, so their net spin is undecided.", "known_error": "Against 60 measured levels of pairs, most of them in Si and none a deep one in an oxide, this method's HSE06 missed by 0.09 eV on average and by at most 0.42, so close levels or spins may be in the wrong order, and 14 of the 60 came out metastable or at or beyond a band's edge. Against 18 measured binding energies HSE06 missed by 0.21 eV on average and by at most 0.74, nearly always binding too strongly. Other functionals' values weren't checked against measurements. Levels in wide-gap oxides and nitrides are probably less sure, since they move with the share of exact exchange. The large cell moved about 95% of r²SCAN's levels and bindings by 0.09 eV or less, though it tends to move a layered host's further. Searching 61 defects again, with three times the random moves, found a lower state in HSE06 for 5 of them, by 0.2 to 0.5 eV, and at 7 of 183 stable charges.", "definitions": "Each charge has the lowest sites, shape and spin that were found for it, so a level may join states on unlike sites. Levels are thermodynamic. Stable charges, structures and unlabelled values are HSE06's. A level at or just beyond an edge is of a localised state, and may lie inside the real gap, above all where HSE06's is too narrow. Another functional's values are for the same charges, from its own valence band, and may lie outside its own gap. They're left out where no such state was obtained in it, or its lowest isn't counted. A state isn't counted if a carrier has over 30% of its weight spread on the far half of the atoms, so shallow, hydrogen-like levels are missing, and such a donor or acceptor shows as charged across the gap. Nor is one in which the host breaks down at an extreme charge, by joining its anions with more holes than the parts bring or by further atoms leaving their sites, though most that have a milder charge's shape do count, as do most pairs with v_O at +2. Such states weren't searched in full. A state's energy is its cell's less the perfect cell's, with its electrons exchanged at the valence band's top and no reservoir for its atoms. Its nearest atoms are in Å from its middle. An atom's moment is the spin in its share of the cell, which can be a neighbour's dangling bond's. A small v is a vacancy.", "notes_with_values_in_HSE06_unless_they_name_another_method": ["Some of these results are doubtful; see the notes after them."], "band_gap_eV": {"HSE06": 5.55, "PBE0": 6.3, "r2SCAN": 4.79}, "stable_charges_in_HSE06": [0, -2], "charge_transition_levels": [{"transition": "(0/-2)", "above_valence_band_eV": {"HSE06": 5.18, "PBE0": 5.55, "r2SCAN": 4.59, "r2SCAN_in_the_large_cell": 4.57}, "below_conduction_band_in_HSE06_eV": 0.38}], "levels_of_metastable_charges_between": [{"transition": "(0/-1)", "above_valence_band_eV": {"HSE06": 5.2, "PBE0": 5.58, "r2SCAN": 4.56, "r2SCAN_in_the_large_cell": 4.53}, "below_conduction_band_in_HSE06_eV": 0.35}, {"transition": "(-1/-2)", "above_valence_band_eV": {"HSE06": 5.15, "PBE0": 5.53, "r2SCAN": 4.61, "r2SCAN_in_the_large_cell": 4.62}, "below_conduction_band_in_HSE06_eV": 0.4}], "states": [{"method": "HSE06", "charge": 1, "stable_for_fermi_levels_eV": null, "net_spin_μB": 1, "structure": "One Al lies between the sites, with 4 N at 1.75 to 2.01 Å. A 3-fold site of B is empty, 1.06 Å from the Al. Its largest moments, in μB, are 0.54 on N.", "energy_eV": {"HSE06": -379.326}, "of_which_Kumagai_Oba_correction_eV": 0.374}, {"method": "HSE06", "charge": 0, "stable_for_fermi_levels_eV": [0.0, 5.18], "net_spin_μB": 0, "structure": "One Al lies 0.95 Å from a 3-fold site of B, with 4 N at 1.75 to 2.11 Å.", "energy_eV": {"HSE06": -379.428}, "of_which_Kumagai_Oba_correction_eV": 0, "nearest_atoms": ["Al 0.00 0.00 0.00", "N -1.42 -0.82 0.61", "N 0.00 1.64 0.61", "N 1.42 -0.82 0.61"]}, {"method": "HSE06", "charge": -1, "stable_for_fermi_levels_eV": null, "net_spin_μB": 1, "structure": "One Al lies 0.93 Å from a 3-fold site of B, with 3 N at 1.79 Å. Its largest moments, in μB, are 0.33 on B and 0.24 on Al.", "energy_eV": {"HSE06": -374.223}, "of_which_Kumagai_Oba_correction_eV": 0.267}, {"method": "HSE06", "charge": -2, "stable_for_fermi_levels_eV": [5.18, 5.55], "net_spin_μB": 0, "structure": "One Al lies 0.98 Å from a 3-fold site of B, with 3 N at 1.83 to 1.84 Å and 1 B at 2.18 Å.", "energy_eV": {"HSE06": -369.076}, "of_which_Kumagai_Oba_correction_eV": 1.222, "nearest_atoms": ["Al 0.00 0.00 0.00", "N 1.62 -0.65 0.56", "N 0.25 1.73 0.55", "N -1.10 -0.63 1.34"]}], "search": {"charges_tried": [-4, -3, -2, -1, 0, 1, 2], "r2SCAN_relaxations_in_the_small_cell": 375, "r2SCAN_relaxations_in_the_main_cell": 26, "HSE06_relaxations": 11}, "host_crystal": {"lattice": "measured (Wyckoff, Crystal Structures, volume 1, 1963), with the atoms relaxed in r²SCAN", "primitive_cell_Å": ["2.5040 0.0000 0.0000", "-1.2520 2.1685 0.0000", "0.0000 0.0000 6.6610"], "atoms_Å": ["B 0.0000 1.4457 1.6652", "B 1.2520 0.7228 4.9958", "N 0.0000 1.4457 4.9958", "N 1.2520 0.7228 1.6652"], "static_permittivity_in_r2SCAN_xx_yy_zz": [6.2, 6.2, 3.1], "supercells": {"small": {"atoms": 96, "nearest_image_Å": 10}, "main": {"atoms": 168, "nearest_image_Å": 12.8, "matrix": [[-2, 3, -1], [-2, 3, 1], [5, 3, -1]], "k_point": [0.23, 0.27, 0.25]}, "large": {"atoms": 344, "nearest_image_Å": 15.9}}}, "notes_on_the_results": {"notes_with_values_in_HSE06_unless_they_name_another_method": ["Al_B(-2) has more electrons than such parts usually hold, near the conduction band, so some may be the host's own."]}, "run_times": ["search of many r²SCAN relaxations, four at a time, in the small cell, 7 runs (96 atoms): 490 to 1,227 s each on 16 vCPUs (AMD EPYC).", "r²SCAN relaxation, in the main cell, 27 runs: 28 to 156 s each on 8 vCPUs (AMD EPYC).", "HSE06 band edges, in the primitive cell (4 atoms): 6 s on 32 vCPUs (AMD EPYC).", "r²SCAN band edges, in the primitive cell, 2 runs (4 atoms): 7 s each on 32 vCPUs (AMD EPYC).", "HSE06 relaxation, in the main cell, 12 runs: 5 to 18 s each on one H100.", "r²SCAN relaxation, in the large cell, 5 runs: 4 to 10 s each on one H100.", "PBE0 relaxation, in the main cell, 5 runs: 4 to 10 s each on one H100.", "PBE0 band edges, in the primitive cell (4 atoms): 7 s on 32 vCPUs (AMD EPYC)."]}